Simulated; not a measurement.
{"material": "amorphous SiO₂/largely crystalline HfO₂ with an oxide layer of 75% Mg and 25% Li", "family": "dipole layers between amorphous silica and largely crystalline hafnia", "design": {"dopant": "Mg", "codopant": "Li", "share": 25}, "added_cations_1e14_per_cm2": {"Li": 1.81, "Mg": 5.44}, "method": "Learned potentials made this structure. NEP89 quenched the two films, and PET-MAD relaxed them, and then, with every mass set to 25 u, melted the middle of the stack at 5000 K, held it at 3200 K for 4.5 ps, cooled it to 1400 K in 9 ps and then to 100 K, and relaxed it. r²SCAN at 500 eV (PAW, Γ point, dipole correction) then relaxed it for up to 12 steps, towards 0.12 eV/Å. Atoms tagged 0 stayed where the potentials put them, and those tagged 2 moved as one body. The undoped stacks' and crystalline oxides' values were calculated beforehand in the DFT code, with the same PAW files. A threshold shift is the vacuum step of a blank, which is the same stack with a layer of HfO₂, less this stack's.", "check_against_measurements": "This method missed its check: for six elements, differences between mean shifts were 0.32 V off, where 0.25 was allowed and predicting no change gives 0.44. That supports a large change's direction, and not its size. The other quantities are unchecked. No measured shift was compared for Li.", "limits": "There is no silicon channel, gate metal or fixed charge, and the layer was put at the interface by hand. The potentials have no explicit long-range electrostatics. PET-MAD's energies favour large dipoles more than r²SCAN's do, so it probably exaggerates differences between layers. The slab's free faces can set its gap. The melt's height is fixed by an assumed volume for each oxide, which the added thickness mostly repeats.", "note": "This is one small glass. Its step scatters from glass to glass by 0.6 to 1.2 V, depending on the layer, so only the mean of many is a prediction. A state's shares are as the DFT code divides it among the atoms, and another division would give other shares.", "zero_of_the_shifts": "The blank only adds HfO₂ to HfO₂, which should shift nothing, yet its vacuum step lies 0.26 ± 0.05 V from that of the stack with no layer, for an unknown cause. So the zero of these shifts is unsure by about that much, and those from the blank were mostly more negative than the measured ones.", "threshold_shift_of_all_cells_V": {"mean": -0.521, "standard_error": 0.086, "cells": 126, "mean_from_the_stack_with_no_layer": -0.262}, "r2SCAN": {"vacuum_step_hafnia_less_silica_eV": -0.625, "slab_gap_eV": 4.519, "highest_filled_state_shares": {"O": 0.95, "Si": 0.0, "Hf": 0.04, "Li": 0.0, "Mg": 0.0}, "lowest_empty_state_shares": {"O": 0.39, "Si": 0.0, "Hf": 0.6, "Li": 0.0, "Mg": 0.0}, "threshold_shift_V": -0.802, "largest_force_left_eV_per_angstrom": 1.286, "dopants": {"Li": {"effective_coordination_number": 2.87, "oxygen_bond_angstrom": 1.936, "share_of_its_oxygens_on_Si": 0.5, "share_of_its_oxygens_on_Hf": 0.67}, "Mg": {"effective_coordination_number": 3.98, "oxygen_bond_angstrom": 2.024, "share_of_its_oxygens_on_Si": 0.65, "share_of_its_oxygens_on_Hf": 0.55}}, "Si_O_Si_bridges": 38, "oxygens_on_one_Si": 19, "O_O_bonds": 0}, "structure_from_the_learned_potentials": {"cell_angstrom": [10.5, 10.5, 28.0], "elements": "O Si Si Si O O O Si O O O Si Si O Si O Si Si Si O Si O O Si O O O Si Si O O O O O Si O O Si O O Si O O O O Si O O Si O O O O Si O Si O O O Si Si O O Si O O O O O O O O O O O O O O O Hf O O O Hf O O O Hf O O Hf O Hf O O O O Hf O O O Hf O O Hf O O Hf Hf Hf O O O Hf O Hf O O O O O Hf Hf Hf Hf O O O Hf Hf O O Hf O O O Hf Hf Hf O Hf O O O Li Mg O Mg O Mg Li O Mg O O Mg O Mg O", "tags": "001111000001101110010001101001100011101001111100110101001111100011011110122121111112121212212111211222211221211221212212121221111222122211212221111111111111111", "positions_angstrom": [[3.377, 3.662, 5.952], [4.443, 4.417, 6.936], [7.238, 6.642, 9.091], [5.822, 2.704, 15.18], [1.55, 0.556, 15.341], [1.087, 5.238, 12.225], [4.053, 10.207, 8.4], [3.452, 9.07, 7.398], [10.32, 10.194, 5.765], [0.429, 7.787, 7.049], [9.6, 4.135, 7.263], [9.903, 7.701, 15.381], [4.744, 10.312, 9.906], [0.727, 4.237, 5.308], [4.808, 5.244, 13.857], [3.698, 0.841, 10.619], [9.595, 8.448, 10.336], [1.226, 7.245, 8.397], [0.24, 4.218, 8.382], [3.316, 5.645, 10.526], [5.361, 7.169, 6.88], [0.87, 9.965, 8.22], [9.397, 2.346, 5.275], [0.277, 1.537, 15.274], [0.914, 1.165, 10.071], [4.699, 8.564, 6.494], [9.742, 2.888, 12.187], [9.644, 3.925, 5.676], [10.428, 0.563, 8.895], [7.023, 8.865, 13.612], [9.178, 10.101, 9.672], [4.219, 6.012, 6.813], [7.773, 5.666, 7.908], [6.551, 6.678, 5.888], [2.3, 1.606, 10.945], [5.21, 3.798, 10.81], [10.176, 3.906, 9.815], [0.819, 9.331, 6.72], [6.887, 2.728, 14.03], [2.749, 7.837, 8.235], [1.814, 3.294, 6.155], [6.351, 6.089, 10.37], [4.847, 1.413, 15.168], [3.473, 0.429, 17.395], [6.141, 5.292, 12.86], [2.558, 5.815, 12.155], [6.019, 4.172, 6.543], [0.948, 5.666, 8.493], [7.8, 0.6, 10.454], [6.333, 0.39, 9.802], [9.992, 1.498, 7.642], [9.62, 8.526, 11.891], [1.41, 1.772, 5.744], [3.797, 4.101, 10.047], [2.364, 9.515, 6.269], [7.235, 5.285, 6.398], [2.824, 7.316, 12.606], [2.577, 3.151, 10.436], [0.492, 7.897, 9.712], [9.107, 3.229, 10.787], [6.391, 4.757, 11.366], [4.112, 3.984, 8.46], [5.928, 7.349, 8.408], [10.37, 1.303, 6.061], [8.49, 1.977, 9.908], [0.857, 3.078, 14.961], [1.483, 3.366, 7.753], [8.38, 7.609, 9.624], [4.804, 8.936, 10.636], [7.848, 4.201, 11.08], [3.595, 4.77, 12.897], [8.346, 4.826, 5.282], [9.188, 9.175, 15.563], [3.32, 5.166, 20.908], [10.318, 10.415, 20.905], [3.321, 3.257, 16.982], [6.818, 7.693, 20.718], [5.153, 3.558, 18.884], [1.478, 6.833, 19.106], [3.329, 7.406, 18.457], [2.514, 8.241, 16.797], [4.923, 8.736, 18.184], [6.687, 6.032, 16.968], [10.319, 3.692, 22.293], [0.733, 7.992, 14.477], [8.567, 2.398, 22.665], [6.315, 3.129, 16.682], [1.569, 1.028, 21.187], [1.539, 1.553, 19.017], [5.068, 7.65, 22.673], [3.32, 3.69, 22.29], [5.097, 6.321, 19.04], [5.07, 1.027, 21.187], [10.052, 1.532, 16.778], [6.591, 8.573, 16.402], [8.816, 6.849, 14.505], [3.317, 2.439, 20.704], [8.769, 10.297, 17.264], [5.194, 1.079, 19.13], [1.573, 4.838, 22.724], [3.319, 10.412, 20.902], [8.569, 6.284, 21.205], [1.568, 2.398, 22.658], [6.895, 0.642, 17.056], [1.878, 4.459, 16.362], [8.569, 10.094, 22.721], [10.32, 5.168, 20.912], [6.702, 7.565, 18.353], [10.318, 8.947, 22.3], [10.162, 2.624, 18.591], [3.323, 5.743, 17.316], [5.069, 2.397, 22.659], [10.311, 2.443, 20.706], [6.867, 7.474, 14.797], [5.069, 4.837, 22.723], [10.162, 7.712, 18.621], [10.31, 7.694, 20.719], [8.566, 7.651, 22.68], [0.14, 9.537, 17.942], [6.818, 2.441, 20.705], [4.848, 6.712, 14.536], [8.568, 1.031, 21.19], [5.097, 10.105, 16.549], [5.071, 6.279, 21.201], [6.82, 3.69, 22.293], [8.54, 6.476, 19.08], [8.277, 8.86, 18.5], [8.635, 1.104, 19.014], [2.74, 7.721, 14.787], [3.319, 8.946, 22.296], [6.821, 5.166, 20.91], [1.57, 10.093, 22.718], [6.841, 2.255, 18.516], [5.068, 10.093, 22.719], [1.566, 7.651, 22.672], [8.571, 4.839, 22.725], [5.105, 4.792, 17.393], [3.491, 2.056, 18.582], [6.819, 8.945, 22.299], [9.662, 0.989, 14.246], [1.569, 6.28, 21.201], [6.82, 10.413, 20.905], [3.317, 7.691, 20.716], [8.4, 3.572, 18.461], [0.045, 6.988, 12.88], [0.983, 3.387, 12.977], [4.934, 4.162, 15.041], [3.187, 0.72, 14.278], [2.105, 1.678, 12.54], [4.518, 7.198, 10.215], [8.634, 5.235, 17.641], [7.986, 0.482, 12.003], [8.384, 1.98, 13.276], [10.141, 6.896, 16.761], [2.221, 5.794, 14.965], [1.763, 10.104, 17.057], [0.513, 4.194, 17.735], [8.787, 9.671, 13.396], [3.956, 9.437, 14.922]]}, "structure_after_r2SCAN": {"cell_angstrom": [10.5, 10.5, 28.0], "elements": "O Si Si Si O O O Si O O O Si Si O Si O Si Si Si O Si O O Si O O O Si Si O O O O O Si O O Si O O Si O O O O Si O O Si O O O O Si O Si O O O Si Si O O Si O O O O O O O O O O O O O O O Hf O O O Hf O O O Hf O O Hf O Hf O O O O Hf O O O Hf O O Hf O O Hf Hf Hf O O O Hf O Hf O O O O O Hf Hf Hf Hf O O O Hf Hf O O Hf O O O Hf Hf Hf O Hf O O O Li Mg O Mg O Mg Li O Mg O O Mg O Mg O", "tags": "001111000001101110010001101001100011101001111100110101001111100011011110122121111112121212212111211222211221211221212212121221111222122211212221111111111111111", "positions_angstrom": [[3.377, 3.662, 5.952], [4.443, 4.417, 6.936], [7.183, 6.634, 9.085], [5.584, 1.91, 14.862], [1.181, -0.202, 15.068], [1.038, 5.128, 11.882], [4.053, 10.207, 8.4], [3.452, 9.07, 7.398], [10.32, 10.194, 5.765], [0.429, 7.787, 7.049], [9.6, 4.135, 7.263], [9.634, 6.8, 15.044], [4.684, 10.265, 9.923], [0.727, 4.237, 5.308], [4.617, 4.536, 13.672], [3.669, 0.856, 10.586], [9.55, 8.381, 10.259], [1.226, 7.245, 8.397], [0.24, 4.218, 8.382], [3.522, 5.638, 10.532], [5.361, 7.169, 6.88], [0.87, 9.965, 8.22], [9.397, 2.346, 5.275], [-0.095, 0.762, 15.047], [0.889, 1.187, 10.047], [4.699, 8.564, 6.494], [9.71, 2.65, 12.21], [9.644, 3.925, 5.676], [10.428, 0.563, 8.895], [6.467, 7.821, 13.104], [9.191, 10.053, 9.648], [4.219, 6.012, 6.813], [7.773, 5.666, 7.908], [6.551, 6.678, 5.888], [2.284, 1.623, 10.922], [5.315, 3.67, 10.669], [10.159, 3.781, 9.785], [0.819, 9.331, 6.72], [6.769, 2.163, 13.862], [2.749, 7.837, 8.235], [1.814, 3.294, 6.155], [6.507, 6.05, 10.47], [4.707, 0.565, 14.78], [3.094, -0.205, 16.897], [6.024, 4.92, 12.828], [2.553, 5.549, 11.913], [6.019, 4.172, 6.543], [0.948, 5.666, 8.493], [7.713, 0.444, 10.333], [6.276, 0.303, 9.637], [9.992, 1.498, 7.642], [9.431, 8.245, 11.823], [1.41, 1.772, 5.744], [3.867, 4.09, 10.024], [2.364, 9.515, 6.269], [7.235, 5.285, 6.398], [2.931, 6.908, 12.705], [2.618, 3.149, 10.394], [0.488, 7.884, 9.72], [9.139, 3.096, 10.803], [6.453, 4.628, 11.269], [4.112, 3.984, 8.46], [5.928, 7.349, 8.408], [10.37, 1.303, 6.061], [8.437, 1.857, 9.97], [0.387, 2.353, 14.93], [1.483, 3.366, 7.753], [8.357, 7.655, 9.451], [4.727, 8.985, 10.833], [7.925, 4.097, 11.131], [3.407, 4.318, 12.66], [8.346, 4.826, 5.282], [8.706, 8.188, 15.203], [2.894, 4.125, 20.579], [9.893, 9.374, 20.576], [2.832, 2.674, 16.802], [6.392, 6.652, 20.388], [4.726, 2.663, 18.557], [1.096, 5.798, 18.749], [2.925, 6.584, 18.232], [2.073, 7.634, 16.764], [4.563, 7.86, 17.985], [6.318, 5.133, 16.667], [9.894, 2.651, 21.964], [0.528, 7.194, 14.318], [8.142, 1.357, 22.336], [5.902, 2.299, 16.424], [1.143, -0.013, 20.858], [1.164, 0.49, 18.662], [4.642, 6.609, 22.344], [2.894, 2.649, 21.961], [4.618, 5.362, 18.678], [4.645, -0.014, 20.858], [9.686, 0.554, 16.555], [6.29, 7.736, 16.176], [8.55, 5.925, 14.182], [2.892, 1.398, 20.375], [8.353, 9.33, 16.982], [4.742, 0.125, 18.761], [1.147, 3.797, 22.395], [2.893, 9.371, 20.572], [8.143, 5.243, 20.875], [1.142, 1.357, 22.329], [6.543, -0.203, 16.755], [1.306, 3.808, 16.239], [8.143, 9.054, 22.392], [9.894, 4.127, 20.583], [6.331, 6.626, 18.088], [9.892, 7.906, 21.971], [9.736, 1.642, 18.324], [2.976, 5.258, 16.666], [4.643, 1.356, 22.33], [9.886, 1.402, 20.377], [6.658, 6.619, 14.579], [4.644, 3.796, 22.394], [9.763, 6.723, 18.299], [9.884, 6.653, 20.389], [8.14, 6.61, 22.35], [-0.312, 8.56, 17.616], [6.392, 1.4, 20.376], [4.593, 5.9, 14.551], [8.143, -0.01, 20.861], [4.754, 9.263, 16.438], [4.645, 5.238, 20.872], [6.395, 2.649, 21.963], [8.127, 5.492, 18.727], [7.902, 7.891, 18.251], [8.2, 0.114, 18.717], [2.487, 6.779, 14.942], [2.893, 7.905, 21.967], [6.395, 4.125, 20.58], [1.144, 9.052, 22.389], [6.425, 1.342, 18.218], [4.642, 9.052, 22.39], [1.14, 6.61, 22.342], [8.145, 3.798, 22.396], [4.654, 3.937, 17.045], [3.084, 1.248, 18.264], [6.393, 7.904, 21.97], [9.257, 0.224, 14.061], [1.143, 5.239, 20.872], [6.394, 9.372, 20.576], [2.891, 6.65, 20.387], [7.984, 2.601, 18.194], [-0.011, 6.652, 12.486], [0.966, 3.329, 13.083], [4.611, 3.317, 14.709], [2.929, -0.07, 14.271], [1.988, 1.608, 12.489], [4.822, 7.458, 11.96], [8.029, 4.219, 17.35], [7.722, 0.095, 11.865], [8.34, 1.554, 13.093], [9.91, 5.94, 16.413], [1.601, 4.792, 14.57], [1.284, 9.475, 16.937], [0.085, 3.26, 17.673], [8.205, 9.091, 13.144], [3.667, 8.533, 14.854]]}, "run_times": ["melt and quench of 2 cells with the learned potential PET-MAD, 64 runs (159 atoms): 2,486 to 4,878 s each on 4 vCPUs (AMD EPYC, Intel Xeon).", "r²SCAN relaxation, 127 runs (159 atoms): 87 to 1,360 s each on 16 vCPUs (AMD EPYC, Intel Xeon).", "HSE06 single point, 4 runs (159 atoms): 569 to 758 s each on 16 vCPUs (Intel Xeon)."]}